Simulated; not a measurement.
{"formula": "BaCa(SeO4)2", "space_group": "R-3", "property": "phonon spectrum", "method": {"name": "harmonic phonons by finite displacements in r²SCAN", "program": "The DFT code for the forces and phonopy 4.13 for the interpolation, with our own scripts for the force constants and sums", "known_error": "In our tests of r²SCAN on insulators without moments, the highest optical frequency at Γ, without any longitudinal shift, was typically 1.3% from the measured one (91 crystals) and the entropy at 298 K 1.2% (62), with nine in ten within about 6 and 4%, but one soft polar mode was 30% too low."}, "notes": ["The force constants are from frozen waves at 4 distinct wavevectors, on a superlattice that is at least 10 Å across.", "The LO–TO splitting is from Born charges and ε∞ found by perturbation theory with r²SCAN.", "The optical frequencies at Γ are without the shift of the longitudinal modes.", "The sums over the modes are given whether or not the crystal survives to each temperature, and leave out anharmonicity and thermal expansion.", "An instability between the calculated wavevectors could be missed, as could a weak one to a uniform strain.", "The Debye temperature is that of a Debye spectrum with the same mean frequency, and can lie far from the usual one, which rests on the sound waves.", "The dispersion's lines are in the reciprocal axes of the conventional cell, and run from Γ up to the wave that doubles the primitive cell. A point with * is interpolated, which is least sure for the lowest branches, and can make a real mode imaginary. At ζ = 0 the longitudinal modes have their shift for that direction.", "Wavevectors q are in the reciprocal axes of the conventional cell.", "The remaining notes are on the crystal's structure and ground state.", "The gap in r²SCAN is typically 20 to 30% too narrow, by our tests."], "structure": {"cell": {"a": 5.222, "c": 22.931}, "sites": [["Ba", "3a", 0, 0, 0], ["Ca", "3b", 0, 0, 0.5], ["Se", "6c", 0, 0, 0.2502], ["O", "6c", 0, 0, 0.3221], ["O", "18f", 0.0164, 0.3083, 0.7716]], "relaxed_in": "r²SCAN", "starting_structure": "a calculated one from the Alexandria database"}, "values": {"has_imaginary_modes": false, "highest_frequency_cm-1": 918, "optical_frequencies_at_gamma_cm-1": [81, 81, 90, 90, 105, 108, 108, 127, 151, 177, 177, 209, 209, 229, 282, 335, 335, 355, 355, 393, 423, 423, 429, 429, 436, 845, 846, 860, 860, 862, 867, 867, 896], "highest_longitudinal_frequency_at_gamma_cm-1": 918, "frequencies_at_zone_boundary_cm-1": {"q = (0, 1/2, 1)": [44, 56, 66, 85, 85, 98, 101, 112, 118, 129, 132, 146, 152, 163, 196, 215, 221, 271, 342, 343, 354, 359, 402, 407, 429, 438, 441, 454, 845, 846, 861, 862, 872, 872, 888, 917], "q = (0, 0, 3/2)": [53, 53, 61, 61, 73, 77, 98, 98, 131, 131, 139, 139, 139, 163, 218, 218, 228, 299, 342, 342, 349, 349, 420, 420, 431, 431, 438, 453, 846, 846, 861, 861, 866, 866, 897, 908], "q = (1/2, 0, 1/2)": [63, 67, 72, 79, 81, 103, 104, 118, 120, 127, 129, 141, 144, 163, 192, 209, 227, 273, 340, 340, 351, 357, 406, 411, 428, 432, 438, 462, 845, 846, 863, 867, 871, 874, 890, 909]}, "dispersion_cm-1": {"(ζ, 0, 0)": {"ζ = 0": [0, 0, 0, 81, 82, 90, 105, 108, 108, 110, 127, 151, 177, 177, 209, 229, 248, 282, 335, 338, 355, 355, 393, 423, 429, 429, 436, 463, 845, 846, 860, 862, 867, 867, 896, 918], "ζ = 3/4*": [40, 44, 61, 88, 95, 98, 103, 107, 120, 124, 130, 137, 162, 167, 189, 214, 249, 265, 339, 345, 349, 358, 398, 421, 426, 430, 438, 465, 844, 845, 859, 865, 869, 877, 887, 914], "ζ = 3/2": [44, 56, 66, 85, 85, 98, 101, 112, 118, 129, 132, 146, 152, 163, 196, 215, 221, 271, 342, 343, 354, 359, 402, 407, 429, 438, 441, 454, 845, 846, 861, 862, 872, 872, 888, 917]}, "(ζ, ζ, 0)": {"ζ = 0": [0, 0, 0, 81, 82, 90, 105, 108, 108, 110, 127, 151, 177, 177, 209, 229, 248, 282, 335, 338, 355, 355, 393, 423, 429, 429, 436, 463, 845, 846, 860, 862, 867, 867, 896, 918], "ζ = 1/3*": [59, 64, 70, 85, 89, 95, 100, 111, 115, 127, 139, 145, 152, 153, 170, 225, 249, 249, 338, 347, 350, 358, 406, 407, 431, 432, 445, 455, 846, 846, 860, 863, 875, 884, 888, 903], "ζ = 1/2": [44, 56, 66, 85, 85, 98, 101, 112, 118, 129, 132, 146, 152, 163, 196, 215, 221, 271, 342, 343, 354, 359, 402, 407, 429, 438, 441, 454, 845, 846, 861, 862, 872, 872, 888, 917]}, "(0, 0, ζ)": {"ζ = 0": [0, 0, 0, 81, 81, 90, 90, 108, 108, 127, 127, 158, 177, 177, 209, 209, 229, 299, 335, 335, 355, 355, 423, 423, 429, 429, 436, 454, 846, 847, 860, 860, 867, 867, 896, 909], "ζ = 3/4*": [31, 31, 39, 77, 77, 92, 92, 106, 115, 115, 137, 161, 162, 162, 214, 214, 228, 299, 338, 338, 353, 353, 421, 421, 430, 430, 437, 453, 846, 847, 860, 860, 867, 867, 896, 908], "ζ = 3/2": [53, 53, 61, 61, 73, 77, 98, 98, 131, 131, 139, 139, 139, 163, 218, 218, 228, 299, 342, 342, 349, 349, 420, 420, 431, 431, 438, 453, 846, 846, 861, 861, 866, 866, 897, 908]}}, "density_of_states": {"bin_width_cm-1": 50, "percent_of_modes": [2, 15, 17, 8, 6, 3, 6, 6, 13, 3, 0, 0, 0, 0, 0, 0, 6, 14, 3]}, "mean_frequency_cm-1": 370, "mean_frequency_by_element_cm-1": {"Ba": 81, "Ca": 208, "Se": 335, "O": 435}, "debye_temperature_of_the_mean_frequency_K": 710, "widest_gap_cm-1": 378, "branch_groups": [{"branches": 18, "range_cm-1": [0, 299], "kinetic_energy_percent": {"O": 48, "Se": 20, "Ba": 17, "Ca": 16}}, {"branches": 4, "range_cm-1": [335, 362], "kinetic_energy_percent": {"O": 96}}, {"branches": 5, "range_cm-1": [393, 445], "kinetic_energy_percent": {"O": 79, "Se": 19}}, {"branches": 1, "range_cm-1": [453, 466], "kinetic_energy_percent": {"O": 82, "Se": 14}}, {"branches": 2, "range_cm-1": [844, 847], "kinetic_energy_percent": {"O": 99}}, {"branches": 6, "range_cm-1": [857, 918], "kinetic_energy_percent": {"O": 79, "Se": 21}}], "zero_point_energy_meV_per_atom": 68.8, "vibrational_free_energy_meV_per_atom": {"50 K": 68, "100 K": 66, "200 K": 53, "298 K": 32, "600 K": -66, "1000 K": -251}, "vibrational_entropy_J_per_K_mol_atoms": {"50 K": 2.7, "100 K": 7.9, "200 K": 16.7, "298 K": 23.5, "600 K": 38.1, "1000 K": 50.1}, "isochoric_heat_capacity_J_per_K_mol_atoms": {"50 K": 5.1, "100 K": 10.0, "200 K": 15.5, "298 K": 18.6, "600 K": 22.7, "1000 K": 24.0}, "isochoric_specific_heat_at_298_K_J_per_g_K": 0.483, "mean_on_site_force_constant_N_per_m": {"Ba": 65, "Ca": 120, "Se": 969, "O": 260}, "rms_displacement_along_one_axis_at_298_K_Å": {"Ba": 0.11, "Ca": 0.105, "Se": 0.094, "O": 0.126}, "rms_displacement_along_one_axis_at_0_K_Å": {"Ba": 0.042, "Ca": 0.051, "Se": 0.039, "O": 0.067}, "rms_displacement_by_axis_at_298_K_Å": {"Ba": {"c": 0.109, "perpendicular to c": 0.111}, "Ca": {"c": 0.104, "perpendicular to c": 0.106}, "Se": {"c": 0.101, "perpendicular to c": 0.09}, "O": {"c": 0.132, "perpendicular to c": 0.122}}}, "ground_state": {"method": "r²SCAN", "program": "dft", "energy_above_hull_meV_per_atom": 36, "magnetic_order": "none"}, "notes_on_the_results": {"notes": ["The zone's boundary is listed only where a wave doubles the cell. The softest mode there has 37% of its kinetic energy on Ba, 29% on Se, 22% on O and 13% on Ca."]}, "run_times": {"this_property": ["r²SCAN single point, 15 runs (12 atoms, 128 k-points): 13 to 27 s each on 4 vCPUs (AMD EPYC), summing to 6.0 min.", "r²SCAN single point, 45 runs (24 atoms, 64 k-points): 10 to 20 s each on 16 vCPUs (AMD EPYC), summing to 11 min.", "r²SCAN DFPT permittivity and Born charges with their ground state (12 atoms, 49 k-points, further k-points of its own for the field's response): 13 s on 16 vCPUs (AMD EPYC).", "phonopy, phonon spectrum and thermal properties from given force constants (12 atoms): 5 s on 4 vCPUs (AMD EPYC).", "phonopy, phonon density of states from given force constants (12 atoms): 3 s on 4 vCPUs (AMD EPYC).", "phonopy, phonon dispersion from given force constants (12 atoms): 2 s on 4 vCPUs (AMD EPYC).", "Together these used 3.5 vCPU-hours."]}}